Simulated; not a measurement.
{"formula": "BaPt(PO4)2", "space_group": "C2/m", "property": "elastic stiffness", "method": {"name": "r²SCAN, from the stresses under strains of about 1% with the atoms relaxed, at 0 K", "program": "dft", "known_error": "In our tests of r²SCAN on semiconductors and insulators without moments, the bulk modulus was typically 6% from the measured one (167 crystals), and the shear modulus 4%, mostly too high (57)."}, "notes": ["The constants are the independent ones, in Voigt's notation, with x along a and y in the plane of a and b.", "The first three moduli are a polycrystal's, as Hill's means of Reuss's and Voigt's bounds, and they give the sound speeds and the Debye temperature. The hydrostatic bulk modulus is a single crystal's, in the limit of zero pressure. The minimum conductivity is Cahill's estimate of what vibrations alone would carry in the same solid fully disordered, at high temperature, and isn't the crystal's.", "An elastically stable crystal can still have unstable vibrations.", "The values leave out spin–orbit coupling.", "The remaining notes are on the crystal's structure and ground state.", "In our tests on compounds of Rh, Ir, Pd, Pt or Au with oxygen or a halogen, the gap in r²SCAN was typically 30 to 50% narrower than HSE06's, which may itself be too wide."], "values": {"bulk_modulus_GPa": 75.2, "shear_modulus_GPa": 40.5, "young_modulus_GPa": 103, "poisson_ratio": 0.27, "elastically_stable": true, "elastic_constants_GPa": {"C11": 104, "C12": 43.3, "C13": 28.3, "C22": 213, "C23": 87.1, "C33": 133, "C44": 39.0, "C55": 38.0, "C66": 40.6, "C15": -12.1, "C25": -15.9, "C35": -21.0, "C46": -12.4}, "density_g_per_cm3": 5.34, "hydrostatic_bulk_modulus_GPa": 65.1, "bulk_modulus_bounds_GPa": [65.1, 85.4], "shear_modulus_bounds_GPa": [38.0, 43.0], "universal_anisotropy_index": 0.97, "bulk_over_shear_modulus": 1.86, "young_moduli_along_x_y_z_GPa": [93.0, 150, 91.5], "linear_compressibilities_along_x_y_z_per_TPa": [8.24, 1.0, 6.1], "longitudinal_sound_speed_km_per_s": 4.92, "transverse_sound_speed_km_per_s": 2.75, "mean_sound_speed_km_per_s": 3.07, "debye_temperature_K": 383, "minimum_lattice_thermal_conductivity_W_per_m_K": 1.0}, "structure": {"cell": {"a": 8, "b": 5.206, "c": 7.832, "beta": 95.35}, "sites": [["Ba", "2a", 0, 0, 0], ["Pt", "2c", 0, 0, 0.5], ["P", "4i", 0.3742, 0, 0.6984], ["O", "4i", 0.2476, 0, 0.5405], ["O", "4i", 0.3147, 0, 0.8761], ["O", "8j", 0.0109, 0.2572, 0.311]], "relaxed_in": "r²SCAN", "starting_structure": "a calculated one, made by putting other elements into a structure from the Materials Project or the Crystallography Open Database and relaxing it with the learned potential PET-OMat"}, "ground_state": {"method": "r²SCAN", "program": "dft", "energy_above_hull_meV_per_atom": 0, "magnetic_order": "none"}, "run_times": {"this_property": ["r²SCAN relaxation in a fixed cell for the elastic constants, 9 runs (12 atoms, 108 k-points): from 5 s (2 steps) to 22 s (6 steps) on 16 vCPUs (AMD EPYC), summing to 2.3 min."]}}